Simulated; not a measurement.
{"formula": "NaIn2PaTe4", "space_group": "P2/m", "property": "Bader charges", "method": {"name": "r²SCAN+rVV10, with Bader's analysis of the density", "program": "our DFT code", "known_error": "In our tests on over 100 crystals, our DFT code's and VASP's mean charges of an element differed by 0.01 e in the median, and by about 0.3 e at most, in perchlorates, where our DFT code's match a calculation with all the electrons."}, "notes": ["Sites are numbered by element in the order of the structure's list, and are given only where an element's atoms differ by 0.05 e or more.", "A Bader charge is not an oxidation state: in a salt it's usually smaller, and in an alloy it also counts how the atoms share the space.", "Our own script averages the atoms' charges, and gives any maximum of the density on a bond between two like atoms of a non-metal or metalloid to those atoms.", "Electrons between the atoms, as in an electride, count as an atom's unless the density has a maximum there.", "The values leave out spin–orbit coupling.", "The remaining notes are on the crystal's structure and ground state.", "Few compounds of Pa have been made, so a missing competing phase is likelier than usual.", "A partly filled 5f shell has several states in r²SCAN, and a calculation can end in one that is up to 0.1 eV per atom above the lowest, with another gap and another ranking of the magnetic orders. In our tests, r²SCAN's volumes for metals with moments on uranium, plutonium or americium ran from 6% too small to 15% too large.", "The ground state's moments on protactinium are the spins alone, without the orbital moments that spin–orbit coupling brings. The real moments on protactinium, and their order, may be quite different, and in many such metals they vanish.", "DFT can miss strong correlation in the 5f bands of protactinium, so the real states at the Fermi level may be quite different.", "r²SCAN+rVV10 can give a metal moments that are too large, or that the real one lacks, and can choose the wrong order."], "caution": "The crystal's structure or ground state is in some doubt; see the notes after the results.", "structure": {"cell": {"a": 7.823, "b": 4.311, "c": 8.078, "beta": 107}, "sites": [["Na", "1a", 0, 0, 0], ["In", "1f", 0, 0.5, 0.5], ["In", "1g", 0.5, 0, 0.5], ["Pa", "1e", 0.5, 0.5, 0], ["Te", "2m", 0.2689, 0, 0.7658], ["Te", "2n", 0.2721, 0.5, 0.2465]], "relaxed_in": "r²SCAN+rVV10", "starting_structure": "a calculated one from the Alexandria database"}, "values": {"mean_charges_e": {"Na": 0.85, "In": 0.63, "Pa": 1.81, "Te": -0.98}, "charges_of_unlike_sites_e": {"In1": 0.56, "In2": 0.69}, "mean_basin_volumes_Å3": {"Na": 10.3, "In": 26.4, "Pa": 23.5, "Te": 43.5}}, "ground_state": {"method": "r²SCAN+rVV10", "program": "our DFT code", "energy_above_hull_meV_per_atom": 90, "magnetic_order": "antiferromagnetic", "kind_of_order_is_decided_in_this_method": false}, "notes_on_the_results": {"notes": ["The remaining notes are on the crystal's structure and ground state.", "The magnetic order is undecided, since the lowest states are too close to rank with confidence."]}, "run_times": {"this_property": ["Our DFT code, r²SCAN+rVV10 single point with Bader charges (16 atoms, 168 k-points, spin-polarised): 91 s on 16 vCPUs (Intel Xeon)."]}}